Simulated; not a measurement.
{"formula": "Ag2Mg(SeO3)2", "space_group": "C2/m", "property": "elastic stiffness", "method": {"name": "r²SCAN, from the stresses under strains of about 1% with the atoms relaxed, at 0 K", "program": "dft", "known_error": "In our tests of r²SCAN on semiconductors and insulators without moments, the bulk modulus was typically 6% from the measured one (167 crystals), and the shear modulus 4%, mostly too high (57)."}, "notes": ["The constants are the independent ones, in Voigt's notation, with x along a and y in the plane of a and b.", "The remaining notes are on the crystal's structure and ground state.", "r²SCAN puts Cu's and Ag's filled d levels too high, so such a compound's gap is typically 0.8 to 1.5 eV too narrow, and can close."], "values": {"bulk_modulus_GPa": null, "shear_modulus_GPa": null, "young_modulus_GPa": null, "poisson_ratio": null, "elastically_stable": false, "elastic_constants_GPa": {"C11": 140, "C12": 40.2, "C13": 74.2, "C22": 165, "C23": 38.9, "C33": 111, "C44": -10.9, "C55": 34.5, "C66": 21.6, "C15": 35.0, "C25": -0.1, "C35": 7.4, "C46": -11.4}, "density_g_per_cm3": 5.73}, "structure": {"cell": {"a": 8.417, "b": 5.568, "c": 6.634, "beta": 112.99}, "sites": [["Ag", "4i", 0.1791, 0, 0.6004], ["Mg", "2a", 0, 0, 0], ["Se", "4i", 0.4137, 0, 0.248], ["O", "4i", 0.2497, 0, 0.0043], ["O", "8j", 0.0478, 0.2628, 0.2495]], "relaxed_in": "r²SCAN", "starting_structure": "a calculated one from the Alexandria database"}, "ground_state": {"method": "r²SCAN", "program": "dft", "energy_above_hull_meV_per_atom": 78, "magnetic_order": "none"}, "notes_on_the_results": {"notes": ["The crystal is mechanically unstable, and has no moduli: a strain in the proportions ε₄ = 1, ε₆ = 0.3 lowers its energy."]}, "run_times": {"this_property": ["r²SCAN relaxation in a fixed cell for the elastic constants, 9 runs (11 atoms, 144 k-points): from 8 s (2 steps) to 22 s (7 steps) on 16 vCPUs (AMD EPYC), summing to 2.2 min."]}}